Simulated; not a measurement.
{"formula": "C14H19NO3S", "space_group": "P-1", "property": "refractive index and optical absorption", "method": {"name": "r²SCAN+rVV10 by independent particles, moved to HSE06's gap, without excitons, local fields, phonons or spin–orbit coupling", "program": "dft", "known_error": "In our tests on three crystals of molecules or rare-gas atoms the refractive index was 6 to 9% too high, partly because their relaxed cells are denser than the measured ones."}, "notes": ["Local fields, which are strong in a molecule or a molecular ion, would lower the index most along its bonds, and can halve the birefringence, though they hardly changed a carbonate's.", "The onsets rest on HSE06's gap, which is too narrow in such crystals, and leave out excitons, which lower a real edge and so take back much of that error, or reverse it. In our two tests, that gap lay 0.3 and 0.4 eV above the measured edge of absorption.", "Coordinates of k are in the reciprocal axes of the conventional cell.", "The remaining notes are on the crystal's structure and ground state.", "In a crystal of molecules, the gap in r²SCAN+rVV10 was typically 35 to 45% narrower than by G₀W₀ in our tests."], "values": {"refractive_index_at_long_wavelengths": 1.72, "electronic_permittivity": 2.95, "refractive_index_at_589_nm": 1.75, "refractive_index_at_589_nm_by_polarisation": {"at 49° from a": 1.61, "at 38° from b": 1.8, "at 41° from a": 1.82}, "birefringence_at_long_wavelengths": 0.192, "birefringence_at_589_nm": 0.215, "abbe_number": 34, "onset_of_direct_absorption_at_1_per_μm_eV": 4.89, "onset_above_band_gap_eV": 0.0, "onset_of_direct_absorption_at_10_per_μm_eV": 4.92, "direct_absorption_at_589_nm_per_μm": 0, "efficiency_of_an_ideal_solar_cell_0.5_μm_thick_by_direct_absorption_percent": 0.0}, "structure": {"cell": {"a": 5.25, "b": 10.731, "c": 11.139, "alpha": 94.86, "beta": 90, "gamma": 91.59}, "sites": [["C", "2i", -0.0024, 0.1956, 0.4177], ["C", "2i", 0.0636, 0.9951, 0.7674], ["C", "2i", 0.0732, 0.6936, 0.0428], ["C", "2i", 0.1059, 0.095, 0.8696], ["C", "2i", 0.1158, 0.8179, 0.1179], ["C", "2i", 0.1223, 0.9966, 0.3211], ["C", "2i", 0.152, 0.093, 0.4132], ["C", "2i", 0.1911, 0.7949, 0.6687], ["C", "2i", 0.1877, 0.7765, 0.2406], ["C", "2i", 0.2201, 0.8903, 0.7608], ["C", "2i", 0.2386, 0.4909, 0.3511], ["C", "2i", 0.2851, 0.6122, 0.0849], ["C", "2i", 0.2947, 0.886, 0.3213], ["C", "2i", 0.4371, 0.2124, 0.1542], ["H", "2i", 0.024, 0.269, 0.4898], ["H", "2i", 0.0154, 0.7375, 0.2819], ["H", "2i", 0.0811, 0.7013, 0.9457], ["H", "2i", 0.1129, 0.3466, 0.9348], ["H", "2i", 0.0957, 0.5506, 0.3953], ["H", "2i", 0.1388, 0.0511, 0.953], ["H", "2i", 0.152, 0.434, 0.2755], ["H", "2i", 0.2174, 0.516, 0.0935], ["H", "2i", 0.2812, 0.1496, 0.854], ["H", "2i", 0.2824, 0.8679, 0.0836], ["H", "2i", 0.3125, 0.7148, 0.6633], ["H", "2i", 0.2955, 0.0863, 0.4822], ["H", "2i", 0.3215, 0.4315, 0.4148], ["H", "2i", 0.317, 0.8617, 0.4138], ["H", "2i", 0.3214, 0.1979, 0.0731], ["H", "2i", 0.3146, 0.2137, 0.2335], ["H", "2i", 0.4483, 0.6089, 0.0244], ["H", "2i", 0.455, 0.6991, 0.8452], ["H", "2i", 0.4848, 0.9124, 0.2902], ["O", "2i", 0.3352, 0.4919, 0.768], ["O", "2i", 0.3979, 0.891, 0.8498], ["O", "2i", 0.4196, 0.3333, 0.5979], ["N", "2i", 0.3659, 0.6754, 0.2039], ["S", "2i", 0.4877, 0.5873, 0.2995]], "relaxed_in": "r²SCAN+rVV10", "starting_structure": "a measured one from the Crystallography Open Database"}, "ground_state": {"method": "r²SCAN+rVV10", "program": "dft", "energy_above_hull_meV_per_atom": 169, "magnetic_order": "none"}, "notes_on_the_results": {"notes": ["Every transition is moved up by 0.80 eV, which makes the least direct gap 4.89 eV, as in HSE06. That is also its band gap.", "The transition across r²SCAN+rVV10's least direct gap, at the zone-boundary point k = (0.5, −0.5, 0.5), is allowed: its Kane energy 2|p|²/m is 1.25 eV, as a mean over polarisations.", "Some polarisation reaches 1 per μm at 4.89 eV, and at 5.12 eV all of them do, a spread of 0.23 eV. The first polarisation lies at 40° from b and the last at 47° from c, 90° apart.", "Up to 12 eV, the mean ε₂, smoothed by 0.1 eV, has peaks of 2.7 at 5.9 eV and 2.2 at 6.3 eV."]}, "run_times": {"this_property": ["HSE06 single point with band energies (76 atoms, 12 k-points, bands at 5 k-points): 62 s on 32 vCPUs (Intel Xeon).", "r²SCAN+rVV10 single point with independent-particle optics (76 atoms, 36 k-points, 18-point k-mesh for the optics, 269 bands, k·p interpolation between the k-points): 89 s on 16 vCPUs (Intel Xeon).", "r²SCAN+rVV10 single point with independent-particle optics (76 atoms, 36 k-points, 1 k-point for the optics, 108 empty bands): 71 s on 16 vCPUs (Intel Xeon).", "Together these used 76 vCPU-minutes."]}}